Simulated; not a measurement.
{"formula": "SrCoIrB2", "space_group": "I-4m2", "property": "plasma frequency and Fermi velocity", "method": {"name": "r²SCAN", "program": "The DFT code and BoltzTraP2 26.3.1", "known_error": "In our tests on 28 metals, its plasma frequencies missed the measured ones by 13% in the median and were mostly too high, most of all in the magnets Fe and FeSn, at 1.7 and 2.6 times the measured."}, "notes": ["BoltzTraP2 interpolated the bands from 556 irreducible k-points. The sums over the Fermi surface are at 300 K, without spin–orbit coupling. The plasma frequency is Drude's, unscreened. All electrons are taken to have one mean free path λ, which isn't calculated. Correlations that make electrons heavier are left out.", "The remaining notes are on the crystal's structure and ground state.", "r²SCAN puts the magnetic metals Cr, Fe and Co too low in energy beside many of their compounds, so one that has been made can seem unstable, most of all where that element is among its competing phases."], "structure": {"cell": {"a": 3.763, "c": 10.653}, "sites": [["Sr", "2a", 0, 0, 0], ["Co", "2c", 0, 0.5, 0.25], ["Ir", "2d", 0, 0.5, 0.75], ["B", "4e", 0, 0, 0.3251]], "relaxed_in": "r²SCAN", "starting_structure": "a calculated one from the Alexandria database"}, "values": {"plasma_frequency_eV": 2.1, "rms_fermi_velocity_1e5_m_per_s": 3.9, "resistivity_times_mean_free_path_1e-16_ohm_m2": 47.3, "lowest_plasma_frequency_eV": 1.73, "highest_plasma_frequency_eV": 2.26, "resistivity_times_mean_free_path_along_best_axis_1e-16_ohm_m2": 41.1, "resistivity_times_mean_free_path_along_worst_axis_1e-16_ohm_m2": 67.8}, "ground_state": {"method": "r²SCAN", "program": "dft", "energy_above_hull_meV_per_atom": 39, "magnetic_order": "none"}, "notes_on_the_results": {"notes": ["The plasma frequency is 2.26 eV in the ab plane and 1.73 along c, with a root mean square of 2.10. On their own k-mesh, these sums have 0.17 states per eV and atom at the Fermi level.", "The resistivity times λ is 41.1 × 10⁻¹⁶ Ω m² in the ab plane and 67.8 along c, with a harmonic mean of 47.3."]}, "run_times": {"this_property": ["r²SCAN single point with band energies, 5 runs (5 atoms, 576 k-points): from 12 s (bands at 89 k-points) to 21 s (bands at 320 k-points) on 4 vCPUs (AMD EPYC), summing to 90 s.", "BoltzTraP2, band interpolation and Boltzmann transport, 3 runs (5 atoms, 3 bands): from 4 s (89 irreducible k-points) to 4 s (556 irreducible k-points) on 4 vCPUs (AMD EPYC), summing to 12 s.", "Together these used 6.8 vCPU-minutes."]}}